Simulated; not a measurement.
{"formula": "FeCoPdPt", "space_group": "I-4m2", "property": "Bader charges", "method": {"name": "r²SCAN, with Bader's analysis of the density", "program": "our DFT code", "known_error": "In our tests on over 100 crystals, our DFT code's and VASP's mean charges of an element differed by 0.01 e in the median, and by about 0.3 e at most, in perchlorates, where our DFT code's match a calculation with all the electrons."}, "notes": ["A Bader charge is not an oxidation state: in a salt it's usually smaller, and in an alloy it also counts how the atoms share the space.", "Our own script averages the atoms' charges, and gives any maximum of the density on a bond between two like atoms of a non-metal or metalloid to those atoms.", "Electrons between the atoms, as in an electride, count as an atom's unless the density has a maximum there.", "The values leave out spin–orbit coupling.", "The remaining notes are on the crystal's structure and ground state.", "r²SCAN puts the magnetic metals Cr, Fe and Co too low in energy beside many of their compounds, so one that has been made can seem unstable, most of all where that element is among its competing phases.", "r²SCAN can give a metal moments that are too large, or that the real one lacks, and can choose the wrong order."], "structure": {"cell": {"a": 3.826, "c": 7.406}, "sites": [["Fe", "2a", 0, 0, 0], ["Co", "2b", 0, 0, 0.5], ["Pd", "2c", 0, 0.5, 0.25], ["Pt", "2d", 0, 0.5, 0.75]], "relaxed_in": "r²SCAN", "starting_structure": "a calculated one from the Alexandria database"}, "values": {"mean_charges_e": {"Fe": 0.79, "Co": 0.43, "Pd": -0.37, "Pt": -0.84}, "mean_basin_volumes_Å3": {"Fe": 10.2, "Co": 10.8, "Pd": 15.2, "Pt": 18.1}}, "ground_state": {"method": "r²SCAN", "program": "our DFT code", "energy_above_hull_meV_per_atom": 27, "magnetic_order": "ferromagnetic"}, "run_times": {"this_property": ["Our DFT code, r²SCAN single point with Bader charges (4 atoms, 3,888 k-points, spin-polarised): 2.2 min on 4 vCPUs (AMD EPYC)."]}}